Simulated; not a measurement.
{"material": "amorphous Ga₃₀As₂₁Se₄₉", "family": "selector and phase-change alloys", "design": {"base": "Se", "second": "As", "second_percent": 21, "third": "Ga", "third_percent": 30, "fourth": null, "fourth_percent": 0}, "nominal_atomic_percent": {"As": 21.0, "Ga": 30.0, "Se": 49.0}, "method": "One cell of this glass, which learned potentials quenched from the melt and DFT then relaxed. One cell's values scatter about the glass's. The melts were cooled under a load, which was chosen to bring six trial glasses near their measured densities. So fast a quench leaves more disorder than a real glass has, and the composition may really crystallise or unmix. VASP then calculated the cells in r²SCAN+rVV10 at one k-point, without spin. A learned potential proposes how the ions follow a strain or a field, and directions in which it slides are pinned. That can leave one cell's modulus a fifth too high. The moduli are Voigt's averages, an upper bound. Neighbours are counted within 0.4 Å of the sum of their covalent radii but not across four-membered rings, and their means are over the atoms. The mean bond length averages each kind of bond's median. The formation energy is from the elements' crystals and molecules, with no correction. The electrons' responses are plain r²SCAN's. The spectrum is of independent electrons on a finer mesh, with the empty bands raised by HSE06's shift. Tauc's line is fitted where α is 100,000 to 400,000 per cm. The index is at 1550 nm, from that spectrum alone. The index leaves out the defects' absorption, below the Tauc gap or under 0.25 eV in r²SCAN. A nearly gapless cell's index can be a fifth from the others'.", "check_against_measurements": {"summary": "Against measurements on chalcogenide films and glasses, this method's mean error, and its root-mean-square error in a change, were: density 3% low and 4% (32 cases, and 1 with no value); Young's modulus 14% low and 20% (32 cases); index 7% high and 11% (18 cases); dielectric constant κ 4% high and 24% (8 cases, and 2 with no value); Tauc gap 22% low and 29% (27 cases). Over amorphous materials of all sorts, they were 1% high and 2% for 50 bond lengths, and 1% high and 13% for 53 coordination numbers. Between like materials the Tauc gap did no better than predicting no change. There were too few cases to judge dielectric constant κ. No formation energy or thermal conductivity was compared.", "properties": {"density": {"bar": "met", "least_change_taken_as_resolved": "10%"}, "Young's modulus": {"bar": "missed, with an error in a change of 20%, against a bar of 13% and 44% for predicting no change", "least_change_taken_as_resolved": "22%"}, "refractive index": {"bar": "missed, with an error in a change of 11%, against a bar of 3.5% and 22% for predicting no change", "least_change_taken_as_resolved": "13%"}, "mean bond length": {"bar": "missed, with an error in a change of 2.7% among films, against a bar of 2% and 22% for predicting no change", "least_change_taken_as_resolved": "4%"}, "mean coordination number": {"bar": "missed, with an error in a change of 13% (15% among films), against a bar of 10% and 69% for predicting no change", "least_change_taken_as_resolved": "17%"}}, "failed": {"Tauc gap, between like materials": "an error in a change of 29%, against a bar of 9% and 24% for predicting no change"}}, "atoms_in_the_cell": {"As": 21, "Ga": 29, "Se": 48}, "density_g_per_cm3": 4.781, "youngs_modulus_gpa": 32.874, "mean_coordination": 3.061, "mean_bond_length_angstrom": 2.456, "formation_energy_ev_per_atom": -0.41, "static_dielectric_constant": 13.601, "refractive_index": 2.782, "tauc_gap_ev": 1.596, "bulk_modulus_gpa": 24.901, "shear_modulus_gpa": 12.842, "electronic_dielectric_constant": 8.255, "hse06_gap_between_levels_at_gamma_ev": 0.844, "failures": [], "structure_from_the_learned_potential": {"cubic_cell_side_angstrom": 13.713, "positions_angstrom": {"As": [[13.297, 2.982, 3.879], [4.215, 1.749, 7.559], [4.765, 6.419, 12.65], [3.597, 6.081, 1.097], [4.534, 7.353, 7.101], [12.102, 3.12, 6.09], [1.594, 9.714, 5.923], [5.084, 4.25, 1.879], [7.282, 5.123, 1.046], [2.722, 10.621, 7.919], [0.035, 4.378, 7.414], [12.54, 11.751, 9.097], [11.909, 9.844, 10.497], [3.233, 7.019, 10.825], [13.05, 6.7, 6.893], [4.415, 4.118, 11.817], [1.174, 11.161, 9.776], [1.942, 3.79, 5.944], [2.266, 8.168, 7.726], [2.393, 4.758, 10.489], [0.315, 8.92, 9.926]], "Ga": [[1.34, 8.031, 11.946], [9.061, 7.426, 6.124], [6.604, 2.113, 9.603], [1.942, 13.143, 3.854], [10.178, 0.768, 9.583], [6.547, 11.401, 0.389], [9.16, 8.67, 2.109], [0.562, 0.903, 0.448], [9.108, 12.465, 3.325], [13.065, 1.707, 10.295], [12.431, 0.776, 3.422], [7.615, 5.54, 3.451], [6.953, 9.767, 8.162], [7.453, 6.552, 9.531], [5.476, 13.024, 3.924], [13.407, 1.231, 6.786], [6.977, 1.197, 1.385], [7.285, 12.358, 10.785], [12.148, 8.911, 4.309], [1.027, 4.616, 12.526], [12.482, 8.086, 0.635], [2.083, 9.043, 2.382], [10.541, 8.3, 9.258], [0.878, 11.124, 0.304], [9.891, 3.029, 2.883], [7.734, 13.332, 7.033], [3.744, 13.689, 0.751], [8.032, 9.072, 11.8], [3.902, 6.777, 4.796]], "Se": [[9.299, 9.453, 7.472], [13.211, 6.582, 12.52], [4.392, 1.299, 9.92], [11.206, 6.756, 5.079], [6.778, 1.93, 7.156], [5.428, 11.62, 12.038], [11.166, 2.913, 9.526], [3.662, 12.847, 5.421], [8.182, 0.923, 11.009], [5.332, 1.356, 13.411], [5.371, 4.897, 4.234], [10.384, 7.026, 1.003], [12.955, 9.946, 6.323], [1.932, 13.028, 12.886], [4.702, 11.77, 1.952], [9.298, 7.102, 11.073], [11.953, 4.008, 2.228], [3.808, 4.117, 7.492], [8.402, 12.884, 1.009], [12.314, 13.615, 1.245], [10.096, 0.816, 4.109], [10.026, 13.279, 7.538], [6.202, 8.586, 10.153], [6.494, 4.395, 10.51], [2.518, 9.35, 13.646], [1.949, 4.34, 0.951], [7.266, 9.07, 0.483], [1.027, 0.984, 8.704], [7.847, 5.773, 7.339], [10.606, 10.449, 2.97], [7.796, 7.916, 4.023], [7.412, 11.88, 4.988], [11.946, 13.28, 10.935], [5.547, 9.354, 6.328], [12.411, 10.34, 13.54], [0.961, 11.201, 2.741], [4.158, 8.69, 3.391], [6.31, 12.086, 8.561], [6.266, 1.491, 3.594], [2.28, 1.275, 2.283], [0.022, 7.748, 2.732], [13.356, 2.587, 12.573], [11.677, 6.283, 8.75], [9.192, 11.074, 11.335], [8.905, 4.069, 4.74], [1.783, 5.725, 4.559], [8.55, 3.025, 0.81], [13.566, 13.17, 5.182]]}}, "structure_relaxed_by_dft": {"cubic_cell_side_angstrom": 13.689, "positions_angstrom": {"As": [[13.287, 2.981, 3.889], [4.294, 1.767, 7.424], [4.828, 6.351, 12.629], [3.562, 6.152, 1.062], [4.51, 7.33, 7.121], [12.038, 3.151, 6.082], [1.529, 9.748, 5.889], [5.054, 4.313, 1.864], [7.254, 5.168, 1.004], [2.735, 10.632, 7.847], [0.073, 4.322, 7.428], [12.609, 11.753, 9.222], [12.1, 9.763, 10.572], [3.334, 6.903, 10.726], [13.081, 6.661, 6.826], [4.434, 4.036, 11.808], [1.304, 11.261, 9.832], [1.977, 3.747, 5.897], [2.208, 8.177, 7.662], [2.409, 4.637, 10.432], [0.517, 8.98, 9.868]], "Ga": [[1.507, 7.917, 11.883], [9.096, 7.398, 6.159], [6.614, 2.068, 9.614], [1.883, 13.115, 3.819], [10.147, 0.738, 9.595], [6.496, 11.371, 0.409], [9.139, 8.665, 2.116], [0.488, 0.958, 0.462], [9.079, 12.455, 3.311], [12.987, 1.747, 10.296], [12.363, 0.784, 3.457], [7.586, 5.582, 3.433], [6.992, 9.739, 8.215], [7.45, 6.51, 9.542], [5.437, 13.004, 3.916], [13.253, 1.208, 6.807], [6.941, 1.23, 1.391], [7.308, 12.298, 10.805], [12.071, 8.889, 4.284], [1.074, 4.583, 12.482], [12.422, 8.068, 0.575], [2.05, 9.044, 2.345], [10.537, 8.224, 9.395], [0.829, 11.16, 0.209], [9.858, 3.05, 2.837], [7.78, 13.292, 7.017], [3.7, 13.683, 0.767], [8.016, 9.008, 11.836], [3.854, 6.79, 4.793]], "Se": [[9.373, 9.406, 7.574], [13.247, 6.628, 12.448], [4.386, 1.269, 9.798], [11.17, 6.7, 5.042], [6.852, 1.932, 7.159], [5.411, 11.594, 12.017], [11.079, 2.905, 9.451], [3.601, 12.738, 5.371], [8.181, 0.887, 11.05], [5.303, 1.341, 13.378], [5.341, 4.919, 4.232], [10.34, 7.014, 0.971], [12.842, 9.91, 6.302], [1.879, 13.095, 12.836], [4.634, 11.74, 1.951], [9.288, 7.005, 11.134], [11.938, 4.035, 2.244], [3.872, 4.132, 7.411], [8.351, 12.87, 1.005], [12.227, 13.623, 1.256], [10.009, 0.835, 4.118], [10.077, 13.189, 7.565], [6.198, 8.534, 10.188], [6.525, 4.35, 10.534], [2.485, 9.401, 13.569], [1.978, 4.33, 0.933], [7.219, 9.029, 0.525], [0.955, 0.99, 8.7], [7.845, 5.743, 7.346], [10.594, 10.457, 2.908], [7.812, 7.947, 4.064], [7.399, 11.855, 4.981], [11.92, 13.282, 11.01], [5.561, 9.321, 6.374], [12.28, 10.367, 13.407], [0.879, 11.176, 2.653], [4.121, 8.691, 3.372], [6.355, 12.057, 8.562], [6.149, 1.523, 3.585], [2.223, 1.295, 2.285], [13.663, 7.755, 2.676], [13.253, 2.648, 12.569], [11.83, 6.31, 8.809], [9.214, 10.963, 11.286], [8.851, 4.069, 4.694], [1.729, 5.716, 4.558], [8.506, 3.048, 0.772], [13.518, 13.133, 5.176]]}}, "run_times": ["melt and quench on a learned NEP in LAMMPS, and an anneal on PET-MAD-S 1.6, 6 runs (98 to 102 atoms): 813 to 1,513 s each on 4 vCPUs (AMD EPYC, Intel Xeon).", "r²SCAN+rVV10 relaxation in VASP, 6 runs (98 to 102 atoms): 368 to 935 s each on 16 vCPUs (AMD EPYC, Intel Xeon).", "r²SCAN response to a field in VASP, 4 runs (98 to 102 atoms): 1,291 to 2,281 s each on 16 vCPUs (AMD EPYC, Intel Xeon).", "r²SCAN+rVV10 force constants in VASP, 4 runs (98 to 102 atoms): 375 to 735 s each on 16 vCPUs (AMD EPYC, Intel Xeon).", "r²SCAN+rVV10 elastic constants in VASP, 6 runs (98 to 102 atoms): 665 to 1,028 s each on 16 vCPUs (AMD EPYC, Intel Xeon).", "HSE06 levels in VASP, 4 runs (98 to 102 atoms): 132 to 226 s each on 16 vCPUs (AMD EPYC, Intel Xeon).", "r²SCAN optical spectrum in VASP, 4 runs (98 to 102 atoms): 337 to 435 s each on 16 vCPUs (AMD EPYC, Intel Xeon)."]}